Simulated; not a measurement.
{"material": "amorphous Hf₀.₉Zn₀.₁O₁.₁₆N₀.₅ on 4H-SiC", "family": "amorphous insulators on GaN and silicon carbide", "design": {"channel": "4H-SiC", "host": "Hf", "guest": "Zn", "share": 0.1, "nitrogen": 0.3}, "what": "one periodic stack of amorphous Hf₀.₉Zn₀.₁O₁.₁₆N₀.₅ and 4H-SiC(0001), with two interfaces", "formula": "Hf34Zn4C120H24N22O51Si120", "method": "Quenched from the melt with the learned potential PET-MAD, and partly relaxed in r²SCAN with the channel's inner planes held. The barriers use this stack's line-up, HSE06 edges for the channel, and dielectric-dependent PBE0 edges for the vibrating glass. The channel is two mirrored halves, whose backs are capped with hydrogen and face each other across a gap.", "check_against_measurements": {"summary": "Barriers for holes were compared with 18 photoemission values from three groups, mostly of simple oxides on GaN. A change of insulator within one group's values was 0.63 eV off, against 1.03 eV for predicting no change, but among the metal oxides alone it was hardly better than predicting no change. Barriers for electrons failed the same check (1.6 eV off, no better than no change), and oxynitrides, the interface's own dipole and the other properties are unchecked.", "properties": {"barrier for holes": {"bar": "missed, with an error in a change of 0.63 eV, where 0.5 was allowed and predicting no change gives 1.03", "least_change_taken_as_resolved": "0.65 eV"}}, "failed": {"barrier for electrons": "an error in a change of 1.63 eV, against a bar of 0.50 and 1.60 for predicting no change"}}, "known_limit": "Against 12 measured cases on GaN and SiC, ten of this method's conduction edges were within about 0.8 eV, as often high as low. MgO's was about 3 eV too low, and that of an oxide of Al and Ti 1.5 eV too high. So a change in the barrier for electrons between insulators was no better than predicting none.", "caveats": ["By our own rule, a cell is partly crystallised if its cations' strongest Bragg peak is over half a perfect crystal's. Glassy ones have 0.15 to 0.4 of it, and some lie between.", "The hybrid's gaps of these glasses can miss those of real films by about 2 eV either way. Silica's is 9.9 eV against a measured 8.9 (Afanas'ev and Stesmans, 2000), and MgO's barriers on GaN are 2.3 eV for holes and 0.1 for electrons, against a measured 1.2 and 2.8 (Supardan and colleagues, 2019)."], "against_photoemission": "This very pair wasn't compared. In the check's HfO₂ on 4H-SiC, the insulator's conduction edge over the channel's valence edge is 0.23 eV above one group's measured value, and the barrier for holes is 0.57 eV above one group's measured value. Nitrogen moves the valence edge, and this design may miss by another amount.", "quench_ps": 13.8, "partly_crystallised": false, "strongest_bragg_peak_of_the_cations": 0.389, "barriers_ev": {"electrons": -0.028, "holes": 1.2}, "r2scan_gap_at_one_k_point_ev": 2.376, "largest_force_left_ev_angstrom": 0.05, "structure_from_learned_potential": {"lattice_angstrom": [[9.228, 5.328, 0.0], [-9.228, 5.328, 0.0], [0.0, 0.0, 43.612]], "sites_fractional": [["Si", 0.0002, 0.5041, 0.6296], ["Si", 0.1635, 0.8358, 0.6309], ["Si", 0.9973, 0.0001, 0.629], ["Si", 0.1636, 0.3333, 0.6295], ["Si", 0.3297, 0.669, 0.6291], ["Si", 0.3309, 0.17, 0.6292], ["Si", 0.5009, 0.5037, 0.6283], ["Si", 0.665, 0.841, 0.6295], ["Si", 0.4979, 0.0026, 0.6266], ["Si", 0.667, 0.3352, 0.628], ["Si", 0.8321, 0.6675, 0.6277], ["Si", 0.8348, 0.1689, 0.6267], ["C", 0.1655, 0.6706, 0.6146], ["C", 0.3301, 0.0022, 0.6147], ["C", 0.1649, 0.1675, 0.6143], ["C", 0.3325, 0.5021, 0.6151], ["C", 0.4973, 0.8345, 0.6141], ["C", 0.499, 0.3356, 0.6144], ["C", 0.666, 0.672, 0.615], ["C", 0.8317, 0.0008, 0.6135], ["C", 0.6664, 0.1685, 0.6136], ["C", 0.8331, 0.5017, 0.6139], ["C", 0.9988, 0.8339, 0.6144], ["C", 0.0001, 0.3375, 0.6142], ["Si", 0.1664, 0.6676, 0.5712], ["Si", 0.332, 1.0, 0.571], ["Si", 0.1663, 0.1667, 0.571], ["Si", 0.333, 0.5002, 0.5712], ["Si", 0.4994, 0.8331, 0.5707], ["Si", 0.4994, 0.3336, 0.5708], ["Si", 0.6665, 0.668, 0.571], ["Si", 0.833, 0.9997, 0.5705], ["Si", 0.6667, 0.1671, 0.5703], ["Si", 0.8337, 0.5004, 0.5707], ["Si", 0.0003, 0.8334, 0.571], ["Si", 0.0004, 0.3344, 0.5709], ["C", 0.1667, 0.5, 0.5563], ["C", 0.3333, 0.8333, 0.5563], ["C", 0.1667, 1.0, 0.5563], ["C", 0.3333, 0.3333, 0.5563], ["C", 0.5, 0.6667, 0.5563], ["C", 0.5, 0.1667, 0.5563], ["C", 0.6667, 0.5, 0.5563], ["C", 0.8333, 0.8333, 0.5563], ["C", 0.6667, 1.0, 0.5563], ["C", 0.8333, 0.3333, 0.5563], ["C", 0.0, 0.6667, 0.5563], ["C", 0.0, 0.1667, 0.5563], ["Si", 0.1667, 0.5, 0.5129], ["Si", 0.3333, 0.8333, 0.5129], ["Si", 0.1667, 1.0, 0.5129], ["Si", 0.3333, 0.3333, 0.5129], ["Si", 0.5, 0.6667, 0.5129], ["Si", 0.5, 0.1667, 0.5129], ["Si", 0.6667, 0.5, 0.5129], ["Si", 0.8333, 0.8333, 0.5129], ["Si", 0.6667, 1.0, 0.5129], ["Si", 0.8333, 0.3333, 0.5129], ["Si", 0.0, 0.6667, 0.5129], ["Si", 0.0, 0.1667, 0.5129], ["C", 0.1667, 0.6667, 0.4984], ["C", 0.3333, 0.0, 0.4984], ["C", 0.1667, 0.1667, 0.4984], ["C", 0.3333, 0.5, 0.4984], ["C", 0.5, 0.8333, 0.4984], ["C", 0.5, 0.3333, 0.4984], ["C", 0.6667, 0.6667, 0.4984], ["C", 0.8333, 0.0, 0.4984], ["C", 0.6667, 0.1667, 0.4984], ["C", 0.8333, 0.5, 0.4984], ["C", 0.0, 0.8333, 0.4984], ["C", 0.0, 0.3333, 0.4984], ["Si", 0.1667, 0.6667, 0.4552], ["Si", 0.3333, 0.0, 0.4552], ["Si", 0.1667, 0.1667, 0.4552], ["Si", 0.3333, 0.5, 0.4552], ["Si", 0.5, 0.8333, 0.4552], ["Si", 0.5, 0.3333, 0.4552], ["Si", 0.6667, 0.6667, 0.4552], ["Si", 0.8333, 0.0, 0.4552], ["Si", 0.6667, 0.1667, 0.4552], ["Si", 0.8333, 0.5, 0.4552], ["Si", 0.0, 0.8333, 0.4552], ["Si", 0.0, 0.3333, 0.4552], ["C", 1.0, 0.5, 0.4409], ["C", 0.1667, 0.8333, 0.4409], ["C", 0.0, 0.0, 0.4409], ["C", 0.1667, 0.3333, 0.4409], ["C", 0.3333, 0.6667, 0.4409], ["C", 0.3333, 0.1667, 0.4409], ["C", 0.5, 0.5, 0.4409], ["C", 0.6667, 0.8333, 0.4409], ["C", 0.5, 1.0, 0.4409], ["C", 0.6667, 0.3333, 0.4409], ["C", 0.8333, 0.6667, 0.4409], ["C", 0.8333, 0.1667, 0.4409], ["Si", 1.0, 0.5, 0.3974], ["Si", 0.1667, 0.8333, 0.3974], ["Si", 0.0, 0.0, 0.3974], ["Si", 0.1667, 0.3333, 0.3974], ["Si", 0.3333, 0.6667, 0.3974], ["Si", 0.3333, 0.1667, 0.3974], ["Si", 0.5, 0.5, 0.3974], ["Si", 0.6667, 0.8333, 0.3974], ["Si", 0.5, 1.0, 0.3974], ["Si", 0.6667, 0.3333, 0.3974], ["Si", 0.8333, 0.6667, 0.3974], ["Si", 0.8333, 0.1667, 0.3974], ["C", 0.1667, 0.6667, 0.383], ["C", 0.3333, 0.0, 0.383], ["C", 0.1667, 0.1667, 0.383], ["C", 0.3333, 0.5, 0.383], ["C", 0.5, 0.8333, 0.383], ["C", 0.5, 0.3333, 0.383], ["C", 0.6667, 0.6667, 0.383], ["C", 0.8333, 0.0, 0.383], ["C", 0.6667, 0.1667, 0.383], ["C", 0.8333, 0.5, 0.383], ["C", 0.0, 0.8333, 0.383], ["C", 0.0, 0.3333, 0.383], ["H", 0.1667, 0.6667, 0.3584], ["H", 0.3333, 0.0, 0.3584], ["H", 0.1667, 0.1667, 0.3584], ["H", 0.3333, 0.5, 0.3584], ["H", 0.5, 0.8333, 0.3584], ["H", 0.5, 0.3333, 0.3584], ["H", 0.6667, 0.6667, 0.3584], ["H", 0.8333, 0.0, 0.3584], ["H", 0.6667, 0.1667, 0.3584], ["H", 0.8333, 0.5, 0.3584], ["H", 0.0, 0.8333, 0.3584], ["H", 0.0, 0.3333, 0.3584], ["Si", 0.9993, 0.5042, 0.9995], ["Si", 0.1678, 0.8363, 0.0005], ["Si", 0.0022, 0.0059, 0.9989], ["Si", 0.1653, 0.3357, 0.9987], ["Si", 0.3322, 0.6676, 0.0011], ["Si", 0.3301, 0.1701, 0.9989], ["Si", 0.4986, 0.5, 0.0003], ["Si", 0.6652, 0.8357, 0.0], ["Si", 0.4992, 0.0023, 0.0015], ["Si", 0.6648, 0.3348, 0.9996], ["Si", 0.8343, 0.6684, 0.001], ["Si", 0.8317, 0.1698, 0.0003], ["C", 0.1671, 0.6691, 0.0148], ["C", 0.3331, 0.0037, 0.0144], ["C", 0.1654, 0.1706, 0.014], ["C", 0.3317, 0.5004, 0.014], ["C", 0.4994, 0.8346, 0.0145], ["C", 0.4985, 0.3344, 0.0144], ["C", 0.6666, 0.6692, 0.014], ["C", 0.8327, 0.0014, 0.0139], ["C", 0.6657, 0.1687, 0.0147], ["C", 0.8319, 0.5015, 0.0145], ["C", 0.9999, 0.8368, 0.0141], ["C", 0.0, 0.3362, 0.0138], ["Si", 0.1666, 0.667, 0.0578], ["Si", 0.3333, 0.001, 0.0577], ["Si", 0.1664, 0.1675, 0.0574], ["Si", 0.3325, 0.4993, 0.0576], ["Si", 0.5, 0.8336, 0.058], ["Si", 0.4997, 0.3333, 0.0575], ["Si", 0.6668, 0.6672, 0.0577], ["Si", 0.8334, 0.0001, 0.0574], ["Si", 0.6666, 0.1673, 0.0579], ["Si", 0.833, 0.5002, 0.0577], ["Si", 0.9999, 0.8341, 0.0576], ["Si", 0.0002, 0.3337, 0.0574], ["C", 0.1667, 0.5, 0.072], ["C", 0.3333, 0.8333, 0.072], ["C", 0.1667, 1.0, 0.072], ["C", 0.3333, 0.3333, 0.072], ["C", 0.5, 0.6667, 0.072], ["C", 0.5, 0.1667, 0.072], ["C", 0.6667, 0.5, 0.072], ["C", 0.8333, 0.8333, 0.072], ["C", 0.6667, 1.0, 0.072], ["C", 0.8333, 0.3333, 0.072], ["C", 0.0, 0.6667, 0.072], ["C", 0.0, 0.1667, 0.072], ["Si", 0.1667, 0.5, 0.1155], ["Si", 0.3333, 0.8333, 0.1155], ["Si", 0.1667, 1.0, 0.1155], ["Si", 0.3333, 0.3333, 0.1155], ["Si", 0.5, 0.6667, 0.1155], ["Si", 0.5, 0.1667, 0.1155], ["Si", 0.6667, 0.5, 0.1155], ["Si", 0.8333, 0.8333, 0.1155], ["Si", 0.6667, 1.0, 0.1155], ["Si", 0.8333, 0.3333, 0.1155], ["Si", 0.0, 0.6667, 0.1155], ["Si", 0.0, 0.1667, 0.1155], ["C", 0.1667, 0.6667, 0.1299], ["C", 0.3333, 0.0, 0.1299], ["C", 0.1667, 0.1667, 0.1299], ["C", 0.3333, 0.5, 0.1299], ["C", 0.5, 0.8333, 0.1299], ["C", 0.5, 0.3333, 0.1299], ["C", 0.6667, 0.6667, 0.1299], ["C", 0.8333, 0.0, 0.1299], ["C", 0.6667, 0.1667, 0.1299], ["C", 0.8333, 0.5, 0.1299], ["C", 0.0, 0.8333, 0.1299], ["C", 0.0, 0.3333, 0.1299], ["Si", 0.1667, 0.6667, 0.1732], ["Si", 0.3333, 0.0, 0.1732], ["Si", 0.1667, 0.1667, 0.1732], ["Si", 0.3333, 0.5, 0.1732], ["Si", 0.5, 0.8333, 0.1732], ["Si", 0.5, 0.3333, 0.1732], ["Si", 0.6667, 0.6667, 0.1732], ["Si", 0.8333, 0.0, 0.1732], ["Si", 0.6667, 0.1667, 0.1732], ["Si", 0.8333, 0.5, 0.1732], ["Si", 0.0, 0.8333, 0.1732], ["Si", 0.0, 0.3333, 0.1732], ["C", 1.0, 0.5, 0.1875], ["C", 0.1667, 0.8333, 0.1875], ["C", 0.0, 0.0, 0.1875], ["C", 0.1667, 0.3333, 0.1875], ["C", 0.3333, 0.6667, 0.1875], ["C", 0.3333, 0.1667, 0.1875], ["C", 0.5, 0.5, 0.1875], ["C", 0.6667, 0.8333, 0.1875], ["C", 0.5, 1.0, 0.1875], ["C", 0.6667, 0.3333, 0.1875], ["C", 0.8333, 0.6667, 0.1875], ["C", 0.8333, 0.1667, 0.1875], ["Si", 1.0, 0.5, 0.2309], ["Si", 0.1667, 0.8333, 0.2309], ["Si", 0.0, 0.0, 0.2309], ["Si", 0.1667, 0.3333, 0.2309], ["Si", 0.3333, 0.6667, 0.2309], ["Si", 0.3333, 0.1667, 0.2309], ["Si", 0.5, 0.5, 0.2309], ["Si", 0.6667, 0.8333, 0.2309], ["Si", 0.5, 1.0, 0.2309], ["Si", 0.6667, 0.3333, 0.2309], ["Si", 0.8333, 0.6667, 0.2309], ["Si", 0.8333, 0.1667, 0.2309], ["C", 0.1667, 0.6667, 0.2454], ["C", 0.3333, 0.0, 0.2454], ["C", 0.1667, 0.1667, 0.2454], ["C", 0.3333, 0.5, 0.2454], ["C", 0.5, 0.8333, 0.2454], ["C", 0.5, 0.3333, 0.2454], ["C", 0.6667, 0.6667, 0.2454], ["C", 0.8333, 0.0, 0.2454], ["C", 0.6667, 0.1667, 0.2454], ["C", 0.8333, 0.5, 0.2454], ["C", 0.0, 0.8333, 0.2454], ["C", 0.0, 0.3333, 0.2454], ["H", 0.1667, 0.6667, 0.2699], ["H", 0.3333, 0.0, 0.2699], ["H", 0.1667, 0.1667, 0.2699], ["H", 0.3333, 0.5, 0.2699], ["H", 0.5, 0.8333, 0.2699], ["H", 0.5, 0.3333, 0.2699], ["H", 0.6667, 0.6667, 0.2699], ["H", 0.8333, 0.0, 0.2699], ["H", 0.6667, 0.1667, 0.2699], ["H", 0.8333, 0.5, 0.2699], ["H", 0.0, 0.8333, 0.2699], ["H", 0.0, 0.3333, 0.2699], ["O", 0.3248, 0.672, 0.6671], ["Hf", 0.6986, 0.8166, 0.8746], ["O", 0.8364, 0.1614, 0.6644], ["Hf", 0.9568, 0.8272, 0.6969], ["O", 0.6443, 0.9643, 0.7835], ["Hf", 0.6725, 0.0468, 0.6954], ["O", 0.9839, 0.5554, 0.7823], ["O", 0.8419, 0.2694, 0.7882], ["N", 0.6626, 0.3269, 0.9604], ["O", 0.9926, 0.1453, 0.9026], ["O", 0.545, 0.1055, 0.7201], ["O", 0.3824, 0.5601, 0.7209], ["Hf", 0.8577, 0.6118, 0.7546], ["O", 0.2771, 0.0538, 0.7337], ["N", 0.1594, 0.3241, 0.6684], ["N", 0.2163, 0.4, 0.8969], ["Hf", 0.2307, 0.8463, 0.8848], ["Hf", 0.6787, 0.4853, 0.6952], ["N", 0.1162, 0.809, 0.8407], ["N", 0.8471, 0.163, 0.7235], ["O", 0.3349, 0.6686, 0.9627], ["Zn", 0.2707, 0.5215, 0.7571], ["N", 0.0274, 0.5118, 0.8484], ["O", 0.6574, 0.4733, 0.7829], ["O", 0.5333, 0.6893, 0.9079], ["Zn", 0.849, 0.3957, 0.8205], ["O", 0.666, 0.9685, 0.9055], ["O", 0.2857, 0.7051, 0.9076], ["Hf", 0.0234, 0.3278, 0.8709], ["O", 0.4867, 0.1526, 0.8496], ["O", 0.0531, 0.23, 0.8316], ["N", 0.9668, 0.9706, 0.7312], ["O", 0.6726, 0.3427, 0.6654], ["Zn", 0.3812, 0.5434, 0.8783], ["Hf", 0.4743, 0.9509, 0.7558], ["O", 0.8356, 0.669, 0.9617], ["N", 0.7104, 0.5282, 0.9015], ["O", 0.5062, 0.5093, 0.9629], ["Zn", 0.4986, 0.7198, 0.6942], ["N", 0.26, 0.5143, 0.8017], ["Hf", 0.0019, 0.1545, 0.6951], ["Hf", 0.8506, 0.0318, 0.9348], ["O", 0.8233, 0.6587, 0.666], ["O", 0.4538, 0.4047, 0.8382], ["O", 0.4318, 0.9837, 0.9073], ["O", 0.0105, 0.5195, 0.6669], ["Hf", 0.506, 0.801, 0.8151], ["O", 0.732, 0.4657, 0.8407], ["Hf", 0.2051, 0.2091, 0.925], ["Hf", 0.828, 0.4482, 0.9304], ["Hf", 0.534, 0.2962, 0.7573], ["O", 0.8685, 0.7464, 0.7885], ["N", 0.8221, 0.7594, 0.8484], ["Hf", 0.9969, 0.8932, 0.8189], ["O", 0.4051, 0.8808, 0.8517], ["O", 0.8041, 0.2181, 0.8521], ["O", 0.1637, 0.8382, 0.9632], ["Hf", 0.3426, 0.0127, 0.6935], ["O", 0.3323, 0.832, 0.7196], ["N", 0.6804, 0.9488, 0.8433], ["N", 0.0077, 0.0155, 0.9591], ["N", 0.7534, 0.6873, 0.7254], ["Hf", 0.6533, 0.5953, 0.818], ["N", 0.4877, 0.1194, 0.7823], ["O", 0.3486, 0.3107, 0.7731], ["O", 0.5104, 0.5069, 0.667], ["O", 0.335, 0.1719, 0.6675], ["O", 0.8273, 0.163, 0.9629], ["Hf", 0.6003, 0.0652, 0.8707], ["O", 0.6039, 0.7112, 0.789], ["Hf", 0.1517, 0.0992, 0.7567], ["O", 0.0233, 0.7065, 0.7238], ["O", 0.8252, 0.834, 0.9139], ["Hf", 0.828, 0.1057, 0.8129], ["Hf", 0.6591, 0.6332, 0.9339], ["O", 0.4871, 0.3499, 0.7158], ["Hf", 0.1566, 0.51, 0.9331], ["N", 0.1928, 0.0729, 0.8055], ["Hf", 0.1493, 0.6291, 0.8106], ["Hf", 0.5646, 0.3499, 0.8732], ["Hf", 0.3468, 0.0082, 0.8161], ["Hf", 0.2687, 0.3254, 0.8133], ["O", 0.6525, 0.2502, 0.8998], ["N", 0.0012, 0.5102, 0.9609], ["N", 0.984, 0.9908, 0.6678], ["Hf", 0.7638, 0.8596, 0.7535], ["O", 0.1004, 0.494, 0.7309], ["O", 0.6539, 0.8588, 0.6675], ["N", 0.3384, 0.8222, 0.7924], ["O", 0.1733, 0.994, 0.9056], ["O", 0.1706, 0.2566, 0.7276], ["O", 0.4957, 0.997, 0.963], ["Hf", 0.4865, 0.1688, 0.9367], ["Hf", 0.1579, 0.6559, 0.6977], ["O", 0.5012, 0.0114, 0.6647], ["O", 0.5245, 0.6636, 0.8485], ["Hf", 0.0236, 0.8463, 0.9347], ["O", 0.9573, 0.3898, 0.9085], ["N", 0.3258, 0.1761, 0.96], ["Hf", 0.4723, 0.8334, 0.9319], ["N", 0.0263, 0.6978, 0.9038], ["N", 0.7559, 0.4109, 0.7326], ["O", 0.4046, 0.2713, 0.9044], ["O", 0.9144, 0.004, 0.7901], ["Hf", 0.9002, 0.3464, 0.7447], ["O", 0.609, 0.8801, 0.7273], ["Hf", 0.3305, 0.3832, 0.6967], ["O", 0.1709, 0.3459, 0.9596], ["O", 0.6563, 0.836, 0.9611], ["N", 0.1612, 0.8407, 0.6715], ["Hf", 0.9195, 0.6305, 0.8644]]}, "structure_after_r2scan": {"lattice_angstrom": [[9.228, 5.328, 0.0], [-9.228, 5.328, 0.0], [0.0, 0.0, 43.612]], "sites_fractional": [["Si", 0.0005, 0.5013, 0.6292], ["Si", 0.1642, 0.8326, 0.6306], ["Si", 0.9976, 0.997, 0.6287], ["Si", 0.164, 0.3299, 0.6294], ["Si", 0.3307, 0.666, 0.6288], ["Si", 0.3315, 0.1672, 0.6288], ["Si", 0.5017, 0.5007, 0.6281], ["Si", 0.6653, 0.8381, 0.6291], ["Si", 0.4993, 0.0007, 0.6264], ["Si", 0.6681, 0.3328, 0.6275], ["Si", 0.8322, 0.6648, 0.6276], ["Si", 0.835, 0.1661, 0.6267], ["C", 0.1664, 0.6679, 0.6145], ["C", 0.3312, 1.0, 0.6146], ["C", 0.1654, 0.1648, 0.614], ["C", 0.3333, 0.4995, 0.615], ["C", 0.4977, 0.8325, 0.6139], ["C", 0.4997, 0.3332, 0.6142], ["C", 0.6664, 0.6695, 0.615], ["C", 0.8323, 0.9988, 0.6134], ["C", 0.6674, 0.1664, 0.6134], ["C", 0.8336, 0.4998, 0.6137], ["C", 0.9991, 0.8311, 0.6143], ["C", 0.0002, 0.3347, 0.6142], ["Si", 0.1665, 0.6672, 0.5711], ["Si", 0.3321, 0.9995, 0.5709], ["Si", 0.1664, 0.1662, 0.571], ["Si", 0.3331, 0.4996, 0.5712], ["Si", 0.4995, 0.8328, 0.5706], ["Si", 0.4995, 0.3331, 0.5708], ["Si", 0.6666, 0.6676, 0.5709], ["Si", 0.833, 0.9993, 0.5705], ["Si", 0.667, 0.1668, 0.5703], ["Si", 0.8339, 0.5001, 0.5706], ["Si", 0.0003, 0.8328, 0.5709], ["Si", 0.0003, 0.3338, 0.5709], ["C", 0.1667, 0.5, 0.5563], ["C", 0.3333, 0.8333, 0.5563], ["C", 0.1667, 1.0, 0.5563], ["C", 0.3333, 0.3333, 0.5563], ["C", 0.5, 0.6667, 0.5563], ["C", 0.5, 0.1667, 0.5563], ["C", 0.6667, 0.5, 0.5563], ["C", 0.8333, 0.8333, 0.5563], ["C", 0.6667, 1.0, 0.5563], ["C", 0.8333, 0.3333, 0.5563], ["C", 0.0, 0.6667, 0.5563], ["C", 0.0, 0.1667, 0.5563], ["Si", 0.1667, 0.5, 0.5129], ["Si", 0.3333, 0.8333, 0.5129], ["Si", 0.1667, 1.0, 0.5129], ["Si", 0.3333, 0.3333, 0.5129], ["Si", 0.5, 0.6667, 0.5129], ["Si", 0.5, 0.1667, 0.5129], ["Si", 0.6667, 0.5, 0.5129], ["Si", 0.8333, 0.8333, 0.5129], ["Si", 0.6667, 1.0, 0.5129], ["Si", 0.8333, 0.3333, 0.5129], ["Si", 0.0, 0.6667, 0.5129], ["Si", 0.0, 0.1667, 0.5129], ["C", 0.1667, 0.6667, 0.4984], ["C", 0.3333, 0.0, 0.4984], ["C", 0.1667, 0.1667, 0.4984], ["C", 0.3333, 0.5, 0.4984], ["C", 0.5, 0.8333, 0.4984], ["C", 0.5, 0.3333, 0.4984], ["C", 0.6667, 0.6667, 0.4984], ["C", 0.8333, 0.0, 0.4984], ["C", 0.6667, 0.1667, 0.4984], ["C", 0.8333, 0.5, 0.4984], ["C", 0.0, 0.8333, 0.4984], ["C", 0.0, 0.3333, 0.4984], ["Si", 0.1667, 0.6667, 0.4552], ["Si", 0.3333, 0.0, 0.4552], ["Si", 0.1667, 0.1667, 0.4552], ["Si", 0.3333, 0.5, 0.4552], ["Si", 0.5, 0.8333, 0.4552], ["Si", 0.5, 0.3333, 0.4552], ["Si", 0.6667, 0.6667, 0.4552], ["Si", 0.8333, 0.0, 0.4552], ["Si", 0.6667, 0.1667, 0.4552], ["Si", 0.8333, 0.5, 0.4552], ["Si", 0.0, 0.8333, 0.4552], ["Si", 0.0, 0.3333, 0.4552], ["C", 1.0, 0.5, 0.4409], ["C", 0.1667, 0.8333, 0.4409], ["C", 0.0, 0.0, 0.4409], ["C", 0.1667, 0.3333, 0.4409], ["C", 0.3333, 0.6667, 0.4409], ["C", 0.3333, 0.1667, 0.4409], ["C", 0.5, 0.5, 0.4409], ["C", 0.6667, 0.8333, 0.4409], ["C", 0.5, 1.0, 0.4409], ["C", 0.6667, 0.3333, 0.4409], ["C", 0.8333, 0.6667, 0.4409], ["C", 0.8333, 0.1667, 0.4409], ["Si", 1.0, 0.5, 0.3974], ["Si", 0.1667, 0.8333, 0.3974], ["Si", 0.0, 0.0, 0.3974], ["Si", 0.1667, 0.3333, 0.3974], ["Si", 0.3333, 0.6667, 0.3974], ["Si", 0.3333, 0.1667, 0.3974], ["Si", 0.5, 0.5, 0.3974], ["Si", 0.6667, 0.8333, 0.3974], ["Si", 0.5, 1.0, 0.3974], ["Si", 0.6667, 0.3333, 0.3974], ["Si", 0.8333, 0.6667, 0.3974], ["Si", 0.8333, 0.1667, 0.3974], ["C", 0.1667, 0.6667, 0.383], ["C", 0.3333, 0.0, 0.383], ["C", 0.1667, 0.1667, 0.383], ["C", 0.3333, 0.5, 0.383], ["C", 0.5, 0.8333, 0.383], ["C", 0.5, 0.3333, 0.383], ["C", 0.6667, 0.6667, 0.383], ["C", 0.8333, 0.0, 0.383], ["C", 0.6667, 0.1667, 0.383], ["C", 0.8333, 0.5, 0.383], ["C", 0.0, 0.8333, 0.383], ["C", 0.0, 0.3333, 0.383], ["H", 0.1667, 0.6667, 0.3584], ["H", 0.3333, 0.0, 0.3584], ["H", 0.1667, 0.1667, 0.3584], ["H", 0.3333, 0.5, 0.3584], ["H", 0.5, 0.8333, 0.3584], ["H", 0.5, 0.3333, 0.3584], ["H", 0.6667, 0.6667, 0.3584], ["H", 0.8333, 0.0, 0.3584], ["H", 0.6667, 0.1667, 0.3584], ["H", 0.8333, 0.5, 0.3584], ["H", 0.0, 0.8333, 0.3584], ["H", 0.0, 0.3333, 0.3584], ["Si", 0.0001, 0.5008, 0.9992], ["Si", 0.1687, 0.8333, 0.0007], ["Si", 0.0046, 0.0034, 0.9985], ["Si", 0.1665, 0.333, 0.9989], ["Si", 0.3326, 0.6648, 0.0011], ["Si", 0.332, 0.1676, 0.999], ["Si", 0.4994, 0.4977, 0.0004], ["Si", 0.6658, 0.8331, 0.0001], ["Si", 0.4997, 0.9989, 0.0014], ["Si", 0.6651, 0.3316, 0.9995], ["Si", 0.8351, 0.6658, 0.0011], ["Si", 0.8327, 0.1671, 0.9999], ["C", 0.1675, 0.6664, 0.0147], ["C", 0.3341, 0.0011, 0.0145], ["C", 0.1668, 0.1684, 0.014], ["C", 0.3326, 0.4984, 0.0141], ["C", 0.4998, 0.8319, 0.0145], ["C", 0.4996, 0.3326, 0.0145], ["C", 0.6674, 0.6671, 0.014], ["C", 0.8341, 0.9994, 0.0135], ["C", 0.6666, 0.1658, 0.0146], ["C", 0.8328, 0.499, 0.0143], ["C", 0.0009, 0.8344, 0.0141], ["C", 0.0005, 0.3332, 0.0137], ["Si", 0.1666, 0.6664, 0.0578], ["Si", 0.3335, 0.0005, 0.0577], ["Si", 0.1665, 0.1671, 0.0574], ["Si", 0.3326, 0.499, 0.0576], ["Si", 0.4999, 0.8331, 0.058], ["Si", 0.4998, 0.3329, 0.0575], ["Si", 0.6669, 0.6668, 0.0577], ["Si", 0.8337, 0.9997, 0.0573], ["Si", 0.6667, 0.1667, 0.0577], ["Si", 0.8331, 0.4995, 0.0576], ["Si", 0.0001, 0.8338, 0.0576], ["Si", 0.0002, 0.3332, 0.0573], ["C", 0.1667, 0.5, 0.072], ["C", 0.3333, 0.8333, 0.072], ["C", 0.1667, 1.0, 0.072], ["C", 0.3333, 0.3333, 0.072], ["C", 0.5, 0.6667, 0.072], ["C", 0.5, 0.1667, 0.072], ["C", 0.6667, 0.5, 0.072], ["C", 0.8333, 0.8333, 0.072], ["C", 0.6667, 1.0, 0.072], ["C", 0.8333, 0.3333, 0.072], ["C", 0.0, 0.6667, 0.072], ["C", 0.0, 0.1667, 0.072], ["Si", 0.1667, 0.5, 0.1155], ["Si", 0.3333, 0.8333, 0.1155], ["Si", 0.1667, 1.0, 0.1155], ["Si", 0.3333, 0.3333, 0.1155], ["Si", 0.5, 0.6667, 0.1155], ["Si", 0.5, 0.1667, 0.1155], ["Si", 0.6667, 0.5, 0.1155], ["Si", 0.8333, 0.8333, 0.1155], ["Si", 0.6667, 1.0, 0.1155], ["Si", 0.8333, 0.3333, 0.1155], ["Si", 0.0, 0.6667, 0.1155], ["Si", 0.0, 0.1667, 0.1155], ["C", 0.1667, 0.6667, 0.1299], ["C", 0.3333, 0.0, 0.1299], ["C", 0.1667, 0.1667, 0.1299], ["C", 0.3333, 0.5, 0.1299], ["C", 0.5, 0.8333, 0.1299], ["C", 0.5, 0.3333, 0.1299], ["C", 0.6667, 0.6667, 0.1299], ["C", 0.8333, 0.0, 0.1299], ["C", 0.6667, 0.1667, 0.1299], ["C", 0.8333, 0.5, 0.1299], ["C", 0.0, 0.8333, 0.1299], ["C", 0.0, 0.3333, 0.1299], ["Si", 0.1667, 0.6667, 0.1732], ["Si", 0.3333, 0.0, 0.1732], ["Si", 0.1667, 0.1667, 0.1732], ["Si", 0.3333, 0.5, 0.1732], ["Si", 0.5, 0.8333, 0.1732], ["Si", 0.5, 0.3333, 0.1732], ["Si", 0.6667, 0.6667, 0.1732], ["Si", 0.8333, 0.0, 0.1732], ["Si", 0.6667, 0.1667, 0.1732], ["Si", 0.8333, 0.5, 0.1732], ["Si", 0.0, 0.8333, 0.1732], ["Si", 0.0, 0.3333, 0.1732], ["C", 1.0, 0.5, 0.1875], ["C", 0.1667, 0.8333, 0.1875], ["C", 0.0, 0.0, 0.1875], ["C", 0.1667, 0.3333, 0.1875], ["C", 0.3333, 0.6667, 0.1875], ["C", 0.3333, 0.1667, 0.1875], ["C", 0.5, 0.5, 0.1875], ["C", 0.6667, 0.8333, 0.1875], ["C", 0.5, 1.0, 0.1875], ["C", 0.6667, 0.3333, 0.1875], ["C", 0.8333, 0.6667, 0.1875], ["C", 0.8333, 0.1667, 0.1875], ["Si", 1.0, 0.5, 0.2309], ["Si", 0.1667, 0.8333, 0.2309], ["Si", 0.0, 0.0, 0.2309], ["Si", 0.1667, 0.3333, 0.2309], ["Si", 0.3333, 0.6667, 0.2309], ["Si", 0.3333, 0.1667, 0.2309], ["Si", 0.5, 0.5, 0.2309], ["Si", 0.6667, 0.8333, 0.2309], ["Si", 0.5, 1.0, 0.2309], ["Si", 0.6667, 0.3333, 0.2309], ["Si", 0.8333, 0.6667, 0.2309], ["Si", 0.8333, 0.1667, 0.2309], ["C", 0.1667, 0.6667, 0.2454], ["C", 0.3333, 0.0, 0.2454], ["C", 0.1667, 0.1667, 0.2454], ["C", 0.3333, 0.5, 0.2454], ["C", 0.5, 0.8333, 0.2454], ["C", 0.5, 0.3333, 0.2454], ["C", 0.6667, 0.6667, 0.2454], ["C", 0.8333, 0.0, 0.2454], ["C", 0.6667, 0.1667, 0.2454], ["C", 0.8333, 0.5, 0.2454], ["C", 0.0, 0.8333, 0.2454], ["C", 0.0, 0.3333, 0.2454], ["H", 0.1667, 0.6667, 0.2699], ["H", 0.3333, 0.0, 0.2699], ["H", 0.1667, 0.1667, 0.2699], ["H", 0.3333, 0.5, 0.2699], ["H", 0.5, 0.8333, 0.2699], ["H", 0.5, 0.3333, 0.2699], ["H", 0.6667, 0.6667, 0.2699], ["H", 0.8333, 0.0, 0.2699], ["H", 0.6667, 0.1667, 0.2699], ["H", 0.8333, 0.5, 0.2699], ["H", 0.0, 0.8333, 0.2699], ["H", 0.0, 0.3333, 0.2699], ["O", 0.3265, 0.6672, 0.6668], ["Hf", 0.7038, 0.8048, 0.8746], ["O", 0.8361, 0.1559, 0.6645], ["Hf", 0.9615, 0.8214, 0.6964], ["O", 0.6482, 0.9521, 0.7833], ["Hf", 0.6717, 0.0394, 0.6954], ["O", 0.9895, 0.5377, 0.7802], ["O", 0.8443, 0.2556, 0.7881], ["N", 0.6604, 0.3203, 0.9602], ["O", 0.9922, 0.1348, 0.9026], ["O", 0.5434, 0.0962, 0.7208], ["O", 0.391, 0.5466, 0.7201], ["Hf", 0.8611, 0.6017, 0.7546], ["O", 0.2665, 0.0367, 0.7323], ["N", 0.1614, 0.3178, 0.6683], ["N", 0.2201, 0.3896, 0.8969], ["Hf", 0.2354, 0.8383, 0.8851], ["Hf", 0.6815, 0.4779, 0.695], ["N", 0.1223, 0.8016, 0.8414], ["N", 0.8459, 0.1528, 0.7236], ["O", 0.3346, 0.6633, 0.9627], ["Zn", 0.2746, 0.4962, 0.7556], ["N", 0.036, 0.5008, 0.8473], ["O", 0.6609, 0.46, 0.7824], ["O", 0.5379, 0.6803, 0.9083], ["Zn", 0.854, 0.3806, 0.8213], ["O", 0.6688, 0.9583, 0.9053], ["O", 0.2926, 0.6948, 0.9067], ["Hf", 0.029, 0.3154, 0.8709], ["O", 0.4911, 0.1407, 0.8495], ["O", 0.0551, 0.209, 0.8322], ["N", 0.9653, 0.9637, 0.73], ["O", 0.6741, 0.3375, 0.6648], ["Zn", 0.3826, 0.5419, 0.879], ["Hf", 0.4738, 0.9345, 0.7557], ["O", 0.8374, 0.6662, 0.9621], ["N", 0.7159, 0.5171, 0.9015], ["O", 0.5066, 0.5046, 0.963], ["Zn", 0.5001, 0.7085, 0.6936], ["N", 0.2551, 0.4859, 0.7999], ["Hf", 0.002, 0.1482, 0.6947], ["Hf", 0.8518, 0.0232, 0.9352], ["O", 0.8245, 0.6544, 0.6659], ["O", 0.4612, 0.3923, 0.8375], ["O", 0.4355, 0.9744, 0.9073], ["O", 0.0106, 0.5151, 0.6665], ["Hf", 0.5155, 0.7919, 0.8151], ["O", 0.7398, 0.4548, 0.8408], ["Hf", 0.2069, 0.1982, 0.9253], ["Hf", 0.8282, 0.4313, 0.9302], ["Hf", 0.539, 0.2821, 0.7564], ["O", 0.8823, 0.7333, 0.7899], ["N", 0.8258, 0.7454, 0.8489], ["Hf", 0.9997, 0.8842, 0.82], ["O", 0.4161, 0.8716, 0.8515], ["O", 0.8084, 0.2074, 0.8518], ["O", 0.1648, 0.8326, 0.9634], ["Hf", 0.3443, 0.0066, 0.693], ["O", 0.3339, 0.8238, 0.7189], ["N", 0.6908, 0.939, 0.8431], ["N", 0.0135, 0.0117, 0.9586], ["N", 0.7578, 0.6791, 0.7256], ["Hf", 0.6584, 0.5811, 0.8177], ["N", 0.4826, 0.1014, 0.7816], ["O", 0.3516, 0.2954, 0.7725], ["O", 0.5116, 0.5006, 0.6668], ["O", 0.3354, 0.1681, 0.6672], ["O", 0.8292, 0.1586, 0.9623], ["Hf", 0.6069, 0.0547, 0.8707], ["O", 0.6133, 0.7008, 0.7891], ["Hf", 0.1484, 0.0867, 0.7563], ["O", 0.0253, 0.6971, 0.7234], ["O", 0.8275, 0.8243, 0.9146], ["Hf", 0.836, 0.0946, 0.8125], ["Hf", 0.6613, 0.6206, 0.9339], ["O", 0.4906, 0.3363, 0.7154], ["Hf", 0.1591, 0.5013, 0.9332], ["N", 0.198, 0.0624, 0.8056], ["Hf", 0.1551, 0.6068, 0.8084], ["Hf", 0.5678, 0.3379, 0.8731], ["Hf", 0.3495, 0.9941, 0.8165], ["Hf", 0.274, 0.3039, 0.8134], ["O", 0.6565, 0.239, 0.9001], ["N", 0.0018, 0.5021, 0.9604], ["N", 0.9849, 0.9851, 0.6675], ["Hf", 0.7648, 0.8507, 0.7523], ["O", 0.1053, 0.4808, 0.7292], ["O", 0.6537, 0.8535, 0.6671], ["N", 0.3433, 0.8056, 0.7927], ["O", 0.1761, 0.9858, 0.9059], ["O", 0.1731, 0.2466, 0.7273], ["O", 0.4961, 0.991, 0.963], ["Hf", 0.4871, 0.1598, 0.9367], ["Hf", 0.159, 0.6465, 0.6974], ["O", 0.504, 0.01, 0.6644], ["O", 0.5299, 0.6527, 0.8484], ["Hf", 0.0241, 0.836, 0.9347], ["O", 0.9631, 0.3826, 0.9077], ["N", 0.3291, 0.1709, 0.96], ["Hf", 0.4759, 0.8256, 0.9322], ["N", 0.0338, 0.6906, 0.9039], ["N", 0.76, 0.4009, 0.7319], ["O", 0.4062, 0.2592, 0.9037], ["O", 0.9214, 0.9927, 0.789], ["Hf", 0.9058, 0.3387, 0.7448], ["O", 0.6095, 0.8689, 0.7266], ["Hf", 0.3329, 0.3674, 0.6957], ["O", 0.1721, 0.3408, 0.9598], ["O", 0.6576, 0.8326, 0.9612], ["N", 0.1632, 0.8357, 0.6711], ["Hf", 0.9282, 0.6201, 0.8642]]}, "definitions": "The barrier for holes is the channel's valence edge less the insulator's, and that for electrons is the insulator's conduction edge less the channel's. By our own rule, the glass's valence edge passes over one filled level for every 20 anions, which in oxides usually puts it 0.2 to 0.7 eV under the highest, and with nitrogen can put it further. Its conduction edge passes over up to as many empty levels that are spread over fewer than ten atoms.", "run_times": ["r²SCAN and HSE06 on the channel's crystal (8 atoms): 8 s on 16 vCPUs (Intel Xeon).", "melt, quench and vibrations of the glass with PET-MAD, 6 runs (106 atoms): 1,632 to 2,166 s each on 4 vCPUs (AMD EPYC).", "r²SCAN relaxation of the glass in the DFT code, 6 runs (106 atoms): 338 to 755 s each on 16 vCPUs (Intel Xeon).", "levels of the glass in the DFT code, once with HSE06 and twice with dielectric-dependent PBE0, 6 runs (106 atoms): 759 to 1,312 s each on 16 vCPUs (Intel Xeon).", "melt and quench of the insulator on the channel with PET-MAD, 10 runs (279 atoms): 999 to 1,825 s each on 16 vCPUs (AMD EPYC).", "r²SCAN relaxation of the stack in the DFT code, 10 runs (375 atoms): 282 to 526 s each on 16 vCPUs (Intel Xeon)."]}